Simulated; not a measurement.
{"formula": "Ru2CrGe", "space_group": "Fm-3m", "property": "altermagnetism and spin splitting", "method": {"name": "r²SCAN", "program": "dft", "known_error": "Its classing of a given order agreed with a second analysis for all 137 antiferromagnets in our tests, so it is as sure as the calculated order and structure."}, "notes": ["These values belong to the calculated collinear order, which may well not be the real one, and another order would have others.", "The remaining notes are on the crystal's structure and ground state.", "r²SCAN can choose the wrong magnetic order, or give one to a crystal that really has none."], "caution": "The crystal's structure or ground state is in some doubt; see the notes after the results.", "values": {"is_altermagnet": false, "largest_spin_moment_within_a_sphere_μB": 2.33}, "measured": ["Measured: ordered moment 1.45 μB (powder, for Cr, 5 K, neutron diffraction).", "Measured: ordered moment 1.45 μB (Heusler, for Cr, powder neutron diffraction)."], "structure": {"cell": {"a": 5.964}, "sites": [["Ru", "8c", 0.25, 0.25, 0.25], ["Cr", "4a", 0, 0, 0], ["Ge", "4b", 0.5, 0.5, 0.5]], "relaxed_in": "r²SCAN", "starting_structure": "a calculated one from the Materials Project"}, "ground_state": {"method": "r²SCAN", "program": "dft", "energy_above_hull_meV_per_atom": 0, "magnetic_order": "antiferromagnetic"}, "notes_on_the_results": {"notes": ["In the calculated order, spins are opposed in 2/3 of the Cr–Cr pairs at 4.22 Å and in 1/3 at 5.96 Å. The real crystal's pattern can be another.", "It isn't an altermagnet, since a translation takes one spin's atoms to the other's, which makes the two spins' bands the same at every k-point. None of the orders that were searched is one.", "The remaining notes are on the crystal's structure and ground state.", "Calculated moments can open a gap as narrow as this crystal's in one that is really a metal, as r²SCAN's do in TaSe₂, though a real gap may also be wider."]}}